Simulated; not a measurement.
{"formula": "SrCa2MgF8", "space_group": "P2/m", "property": "large polarons", "method": {"name": "r²SCAN, by Fröhlich's model and Feynman's solution of it, from the band masses, the Born charges and the vibrations at Γ", "program": "dft", "known_error": "In our tests on six simple semiconductors and halides, the electrons' coupling lay within 20% of the value that follows from measurements in five (listed by Devreese, arXiv:cond-mat/0004497) and was half of it in CuCl (whose measured phonon we took from memory), and holes, edges of d or f bands and compounds of Pb, Bi or Po weren't tested."}, "notes": ["Masses are in electron masses, at the polar phonons' energy from each band edge, and α is the Fröhlich coupling. The model leaves out short-range forces, which can trap a carrier whatever its α.", "Here k is in the reciprocal vectors of the cell that is given.", "The remaining notes are on the crystal's structure and ground state.", "The gap of a halide in r²SCAN is typically 25 to 35% too narrow, by our tests."], "caution": "Some of these results are doubtful; see the notes after them.", "structure": {"cell": {"a": 3.954, "b": 7.514, "c": 5.381, "beta": 94.02}, "sites": [["Sr", "1a", 0, 0, 0], ["Ca", "2l", 0.5, 0.2653, 0.5], ["Mg", "1b", 0, 0.5, 0], ["F", "2m", 0.4894, 0, 0.7348], ["F", "2n", 0.4453, 0.5, 0.2298], ["F", "4o", 0.0318, 0.2783, 0.7549]], "relaxed_in": "r²SCAN", "starting_structure": "a calculated one from the Alexandria database"}, "values": {"electron_frohlich_coupling": 4.81, "electron_polaron_binding_meV": 245, "electron_polaron_mass_m_e": 2.0, "hole_frohlich_coupling": null, "hole_polaron_binding_meV": null, "hole_polaron_mass_m_e": null, "mean_longitudinal_polar_phonon_meV": 47}, "ground_state": {"method": "r²SCAN", "program": "dft", "energy_above_hull_meV_per_atom": 81, "magnetic_order": "none"}, "notes_on_the_results": {"notes": ["ε∞ is 2.17 and ε₀ is 11.5, and 1/ε∞ − 1/ε₀, as a mean over directions, is 0.367. The longitudinal polar modes that screen most lie between 25 and 61 meV.", "Electrons, at Γ: the conductivity mass is 0.55, and α uses ⟨√m⟩² = 0.55. Summed over the polar modes, α is 4.81, and with a mean phonon of 47 meV the length √(ħ/2mω) is 12.0 Å. The polaron is bound by 245 meV, and its mass is 2.0.", "Holes, at the zone-boundary point k = (0.5, 0.5, 0): the conductivity mass is 6.5, and α uses ⟨√m⟩² = 8.1. Summed over the polar modes, α is 18.72, and with a mean phonon of 47 meV the length √(ħ/2mω) is 3.2 Å. The polaron is bound by 1860 meV, and its mass is 31000. With the band's anisotropy, the coupling is taken to add to the polaron's mass as α = 22.58 would in a round band. By direction and band, the masses run from about 3.8 to 32 or more, so one mass stands for them only roughly. The polaron's binding and mass are unsure, since so strongly coupled a carrier may well trap itself and hop, which a large polaron's model doesn't describe. None of these numbers for the holes counts as a value, since in r²SCAN another valley at Γ, or a flat stretch of the band, lies within 0.05 eV of their edge, and the model leaves that out."]}, "run_times": {"this_property": ["r²SCAN DFPT Γ-point phonons, permittivity and Born charges with their ground state (12 atoms, 60 k-points, further k-points of its own for the field's response): 26 s on 16 vCPUs (Intel Xeon).", "r²SCAN single point with band energies, 2 runs (12 atoms, 60 k-points, bands at 105 k-points): 7 to 10 s each on 16 vCPUs (Intel Xeon).", "r²SCAN single point with band energies, 2 runs (12 atoms, 60 k-points, bands at 5 k-points): 9 to 10 s each on 4 vCPUs (Intel Xeon).", "Together these used 13 vCPU-minutes."]}}